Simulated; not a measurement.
{"formula": "BaNiF4", "space_group": "Cmc2_1", "property": "barrier to an ion's migration", "of": {"ion": "F", "charge": -1, "mechanism": "interstitial", "path": "the easiest"}, "method": {"name": "r²SCAN+U (U = 2.4 eV on Ni) in a supercell, on paths from nudged elastic bands in the learned potential PET-OMat", "program": "The DFT code, with UPET 0.3.1 and ASE 3.30 for the paths", "known_error": "For insulators' own interstitials we have compared only four barriers with measurements, and plain r²SCAN was 0.2 to 0.4 eV too low for F in three fluorites, and 0.06 for Ag in AgBr; none of those tests was on a magnet."}, "notes": ["The barrier is the least energy, above the lowest form of one isolated interstitial, at which the hops that were found join into an endless path. The energy to make the interstitial, its binding to other defects, and zero-point motion are left out.", "The supercell has 48 atoms and repeats every 9.5 Å, with the crystal's lattice held. The interstitial is made by adding F⁻, against a uniform background charge, so no polaron goes with it.", "The potential's own figures, the hops' lengths and the size corrections come from structures that the learned potential PET-OMat relaxed and DFT didn't. The potential was trained on PBE, and has no notion of charge.", "Each energy has its own size correction, for the strain between the defect and its periodic copies, which the potential finds in a cell of 288 atoms.", "An element's sites are numbered in the order in which the structure lists them.", "The search follows a limited number of forms and hops, and can miss a lower path.", "Fixed settings of the search for hops, unless a run says otherwise: BFGS relaxes the defect's forms to 0.015 eV/Å or for 150 steps, whichever comes first. Each hop is first relaxed halfway along, in up to 5 of the roomiest ways past the atoms in between. Only hops that may bear on a barrier, and a few more, get a band, by one of those ways. Another way gets one only if its middle lies below that band's top, so a lower way can be missed. A band starts with 5 to 9 images between its ends, and has springs of 1 eV/Å² and the improved tangent. FIRE moves it to 0.3 eV/Å or for 25 steps, and then, with its top image climbing and looser limits for the others, to 0.04 eV/Å or for 80 steps. A band that passes a resting place is split there. A top image that hasn't settled is then moved on its own, by BFGS. A hop is given up if its ends relax to other places, if over 0.12 eV/Å is left on its top image, or if an atom jumps over 2.2 Å between images. In a larger cell BFGS relaxes each form and saddle to 0.01 eV/Å or for 110 steps, with a saddle kept from moving along its unstable mode, or along its band if none is found. It counts as lost there if its fastest atom's distance to one of its 4 nearest neighbours changes by over 0.3 Å. Any band still running 120 minutes into the search is stopped, and so is any relaxation at 180 minutes.", "Fixed settings of the denser bands in PET-OMat: up to 12 hops that still have no saddle, and may decide the easiest path or the barrier that was asked for, get such bands from two starts, and keep the lower. Those have 7 to 35 images between their ends, whatever number the run has set, and springs of 5 eV/Å². FIRE moves them whole for up to 250 steps, and only then do their top images climb, by BFGS. They are given up 220 minutes into the search, and in this potential the search's other two limits on time are 180 minutes longer than usual.", "Fixed settings of DFT's correction of a hop: it takes up to 10 quasi-Newton steps, which start from the potential's force constants and move no atom over 0.2 Å. They end once the next is predicted to change the energy by under 0.02 eV, or 0.06 after the last that is allowed, and that change is added. A saddle whose first forces reach 0.15 eV/Å (rms) is also tested by a step off it, if any step is left.", "The remaining notes are on the crystal's structure and ground state.", "In our tests on five chlorides and bromides, the gap in r²SCAN with a U was up to 1.5 eV too narrow. We have tested no fluoride, whose gap may be several eV too narrow.", "r²SCAN+U can choose the wrong magnetic order, or give one to a crystal that really has none."], "caution": "Some of these results are doubtful; see the notes after them.", "structure": {"cell": {"a": 4.171, "b": 14.468, "c": 5.801}, "sites": [["Ba", "4a", 0, 0.1453, 0], ["Ni", "4a", 0, 0.4117, 0.0376], ["F", "4a", 0, 0.0803, 0.542], ["F", "4a", 0, 0.3014, 0.2375], ["F", "4a", 0, 0.3318, 0.7663], ["F", "4a", 0, 0.4739, 0.3517]], "relaxed_in": "r²SCAN+U (U = 2.4 eV on Ni)", "starting_structure": "a measured one from the Crystallography Open Database"}, "values": {"barrier_eV": 0.1, "path_crosses_the_crystal": "along c", "hops_calculated_in_DFT": [{"between": "form A and form A", "atoms_move_by_Å": [1.28, 0.83, 0.8], "saddle_above_the_lowest_form_eV": 0.1}, {"between": "form A and form A", "atoms_move_by_Å": [1.28, 0.92, 0.8], "saddle_above_the_lowest_form_eV": 0.15}], "neighbours_of_the_ion_that_moves_farthest": {"at_the_limiting_saddle": "1 Ni at 1.99 Å and 2 Ba at 2.56 Å", "nearest_other_atom_there": "F at 2.44 Å", "nearest_Ni_there_had_they_not_moved": "1.93 Å", "nearest_Ni_when_it_is_on_its_lattice_site": "2 at 1.98 to 2.03 Å"}, "size_correction_in_the_barrier_eV": -0.04, "by_the_learned_potential_alone": {"barrier_eV": 0.04, "energies_along_the_limiting_hop_without_size_correction_eV": [0.0, 0.01, 0.03, 0.05, 0.08, 0.04, 0.0], "limiting_hop_bows_by_Å": 0.1}}, "ground_state": {"method": "r²SCAN+U", "program": "dft", "energy_above_hull_meV_per_atom": 2, "magnetic_order": "antiferromagnetic"}, "notes_on_the_results": {"notes": ["As the potential relaxes it, without DFT, the interstitial can rest in several forms. Form A is spread out, with 3 F atoms off their sites in place of 2, whose sites span 3.00 Å. Form B, which is 0.21 eV higher, is a pair of F atoms 2.41 Å apart, in place of one on a site of F1. Form C, which is 0.31 eV higher, is a pair of F atoms 2.47 Å apart, in place of one on a site of F1. Form D, which is 0.29 eV higher, is a pair of F atoms 2.41 Å apart, in place of one on a site of F1.", "The supercell's net moment is 0.0 μB with the interstitial at rest, and 0.0 at the saddle. Each was started from one pattern of spins, and other states of the spins or orbitals, which weren't searched, could shift the barrier.", "On the potential's interstitial and saddle, r²SCAN+U found forces of 0.12 eV/Å (rms). Relaxing them in r²SCAN+U moved atoms by up to 0.08 Å. That took 1 step for the interstitial and 3 steps for the saddle.", "Of 40 candidate hops, the potential has a finished band for 29. The search dropped 1 of the 40 beforehand, for lying over about 5 eV halfway or for sliding to another resting place. With no correction for the cell's size, it has the limiting hop's top at 0.08 eV. The lowest hops that this calculation left to the potential are one from form A to form A, of 1.00 Å along a, with its top at 0.04 eV; one from form A to form B, in which 4 atoms move together, by 1.78, 1.41, 1.34 and 0.80 Å, at 0.27 eV; one from form A to form D, in which 4 atoms move together, by 1.65, 1.28, 0.83 and 0.80 Å, at 0.28 eV. Those with no finished band include one from form D to form C, in which 4 atoms move, by 1.90, 1.81, 1.02 and 0.83 Å, whose roughly relaxed middle lies at 0.32 eV.", "By the potential alone, on structures that it relaxed and with its size corrections, joining hops into one network in the ac plane takes 0.29 eV more than its own easiest path.", "Joining hops into one network in all three directions takes 0.63 eV without a size correction, by a calculation that rests partly on structures which only the potential relaxed.", "To the potential this lattice is squeezed, with a mean pressure of 3.1 GPa, which can shift its own values. PET-OMat learned the oxides and fluorides of Ni with a Hubbard U. PET-OMat takes no spins as input, and learned mostly from parallel ones.", "In the supercell the potential has 0.08 eV for the saddle that limits its own easiest path, and on the same structures, with no atom moved, a second potential, MACE-MPA-0, has 0.02 eV."]}, "run_times": {"this_property": ["The learned potential PET-OMat, relaxations and nudged elastic bands for an interstitial's hops, then single points of the smaller cell in MACE-MPA-0 (49 atoms, at least 29 paths, minima and saddles relaxed again with 289 atoms): 21 min on 16 vCPUs (Intel Xeon).", "The learned potential PET-OMat, finite-difference Hessian to precondition DFT's steps, 3 runs (49 atoms): 32 to 33 s each on 4 vCPUs (AMD EPYC), summing to 98 s.", "r²SCAN+U single point, 10 runs (49 atoms, 1 k-point, spin-polarised, charged cell): 25 to 36 s each on 4 vCPUs (AMD EPYC), summing to 5.2 min.", "Together these used 6.2 vCPU-hours."]}}